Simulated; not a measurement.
{"film": "amorphous In–Zn oxide (In:Zn = 1:3)", "defect": "one added F", "series": "Added F atoms in amorphous In–Zn oxide (In:Zn = 1:3), from site to site", "method": "Plane-wave PAW DFT in our DFT code, at the one k-point (¼, ¼, ¼) and at the film's own fixed lattice. r²SCAN found the structures, with the middle of a smooth cutoff at 330 eV in the searches and then at 540 eV. HSE06, DD-PBE0 and HISS are single points at those structures, at 510 eV. DD-PBE0 has 1/ε∞ = 0.252 of exact exchange, by the film's calculated ε∞, and HISS is a double range-separated hybrid. An even number of electrons was relaxed without spin, and then tested for a lower magnetic state in r²SCAN, but not in the hybrids. \"HSE06, relaxed\" is no single point, but has each structure converged again in HSE06. At each charge DFT relaxed starting structures about the site. Where a first round of those gave a form of the wanted sort, with an even number of electrons, a learned potential proposed more. The lowest form of that sort was taken, which needn't be the lowest in the cell. Where hops were searched, it then settled, step by step, into any lower minimum that it reaches with its charge kept, either over less than 0.2 eV or, if that minimum is no hop away, by a way no higher than its lowest hop. The film wasn't annealed about it. Only the ion F⁻ was searched, between the film's atoms or in the place of an O that it pushes out. The first starts lay within about 3.5 Å of the chosen O, and were followed wherever they relaxed to. A formation energy has the Fermi level at the same method's conduction edge, counts F from ½F₂ at rest, and has Kumagai and Oba's correction for a charge's images. The edges are from a 2×2×2 mesh through Γ. Electrons that spread over more than a quarter of the atoms are the band's, and give no value. Atoms' charges and spins, lengths and harmonic wavenumbers are r²SCAN's, the last with all but the defect's own atoms held. A free energy adds the ideal gases, those atoms' modes and an O₂'s spin states, less the chosen O's three modes for each O of the film that those atoms include or replace, and no other change in the film's vibrations or edges. To see whether the glass itself had relaxed, each of r²SCAN's forms was undone and relaxed, which can miss a gain. A form one hop away wasn't, and may include one. It's the end of a hop that was recorded, and others may end lower. In, Ga and Zn count as bonded to O, F or N within 2.65, 2.35 and 2.5 Å, and to Cl within 0.35 more. Two anions are bonded within 2.1 Å, or 2.3 with Cl. A metal's count of O leaves out an added O₂. Its bond to O is broken or made if it passes that length by 0.15 Å on both sides. Coordinates are in Å from the middle of the defect's anions, or from the O that has most of a lone hole, as are a form's distances to the chosen site and to other forms. The film's change leaves out any atom that is added or taken out, with its bonds.", "film's_making": "The film is modelled by 7 cubic, periodic and stoichiometric cells of 153 atoms, with no surface and no hydrogen of their own. A learned potential cooled each from a melt, at 30 K/ps from 1,900 to 700 K, at no pressure. Most compositions were cooled more slowly, but those like this one then tend to crystallise. 3 more of this film's cells were dropped for beginning to crystallise. r²SCAN relaxed the cells to zero pressure, though a cube keeps a shear stress of about 1 GPa, and aged them: it put a vacancy (neutral, and +2) or a proton at each O, or a hydride beside each metal atom, relaxed, undid that and relaxed again, and kept any form that was over 0.04 eV lower with no O–O or metal–metal bond. A wider search can still find lower ones. A sputtered or ALD film isn't made so, and its structure may differ.", "known_errors": "At 30 sites of ten such defects in three compositions, r²SCAN's search was repeated with up to twice the starts and other random shakes. Of their 55 forms, 51 kept their energy within 0.05 eV. The other four differed by 0.3 to 0.5 eV (20 to 35% of r²SCAN's mean gap), two each way, so a search can miss a lower form. In cells four times as large, relaxed again in r²SCAN at the lower cutoff and with no new search, 55 formation energies moved by 0.13 eV, and 39 levels by 0.12 (root mean squares; both about 9% of that gap). Those of charged added O, of two holes and of two trapped electrons moved by up to 0.5. At the same structures, 16 r²SCAN levels differed in VASP by 0.04 eV, and 47 formation energies by 0.08 (root mean squares; 3 and 6% of that gap).", "lab_check": "No energy or level of this defect in an amorphous film was compared with a measurement, so those and their trends with composition are unchecked. In crystals, the enthalpies of making ZnF₂ and GaF₃ from their metals' oxides and F₂, with O₂ given off, were compared with measured ones, at 298 K and with r²SCAN's harmonic modes. HSE06's were 2.5% off (0.05 eV for each F; a root mean square), within our bar of 0.2 eV, r²SCAN's and DD-PBE0's 3%, and HISS's 6%. HSE06's gap of amorphous InGaZnO₄ is 21% under measured ones, and DD-PBE0's and HISS's are 8 to 9% over.", "cell": {"atoms": "In18 Zn54 O81", "side_Å": 12.39, "film's_density_g/cm³": 6.03}, "site": "cell 3, site 134, an O that was chosen at random, apart from its cell's others", "cell's_gap_eV": {"r²SCAN": 0.96, "HSE06": 2.08, "DD-PBE0": 2.78, "HISS": 2.95, "HSE06, relaxed": 2.13}, "calculated_static_permittivity_in_the_correction": 13.3, "charges": [{"charge": "−1", "starting_structures": "45", "it_is": "a fluoride ion", "its_anions": [{"atom": "F", "its_metals_(and_how_many_O_each_has)": "Zn at 2.09 Å (4 O), Zn at 2.10 Å (4 O), Zn at 2.21 Å (4 O)", "Bader_charge_e": -0.81}], "from_the_chosen_site_Å": 4.05, "film's_change": {"furthest_move": "O by 0.64 Å", "move_over_0.5_Å": "1 O"}, "atoms_within_3.5_Å_xyz": "F 0.00 0.00 0.00; Zn -1.52 -1.26 -0.67; Zn 0.53 1.99 0.44; Zn 2.15 -0.45 -0.20; O 1.94 1.56 -1.08; O -1.14 -0.49 -2.45; O -1.05 2.03 1.54; O 1.85 -1.63 1.27; Zn -1.59 0.27 2.26; O -2.16 -1.41 1.34; In -1.41 1.77 -2.23; O -0.75 -3.11 -0.41; O 2.23 -1.14 -2.04; Zn 0.48 -1.44 -2.87; O -2.88 1.42 -0.81; Zn 0.95 -3.12 0.64; O -0.34 3.21 -1.04", "its_own_atoms'_wavenumbers_cm⁻¹": [320, 236, 187], "formation_energy_eV": {"r²SCAN": -2.8, "HSE06": -2.76, "DD-PBE0": -3.09, "HISS": -3.41, "HSE06, relaxed": -2.78}, "of_which_the_images'_correction_in_r²SCAN_eV": 0.11, "to_add_for_a_free_energy_eV": {"against": "1 bar of F₂", "100 °C": 0.31, "250 °C": 0.43}}], "note_on_the_runs": "A run of rough relaxations has up to four, with the time of all and the steps of the longest.", "run_times": ["rough r²SCAN relaxations of a search, in our DFT code, 13 runs (153 to 154 atoms): 62 to 1,416 s each on 4 vCPUs (AMD EPYC, Intel Xeon).", "relaxations with a learned potential, and not DFT (154 atoms): 6 s on one shared H100.", "r²SCAN relaxation and single point, in our DFT code (154 atoms): 250 s on 8 vCPUs (Intel Xeon).", "single points in HSE06, DD-PBE0, HISS, with the search for lower states, in our DFT code (154 atoms): 2,195 s on 16 vCPUs (Intel Xeon).", "HSE06 relaxation and single point, in our DFT code (154 atoms): 1,189 s on 16 vCPUs (Intel Xeon).", "r²SCAN force constants by finite differences, in our DFT code, 2 runs (153 to 154 atoms): 132 to 174 s each on 8 vCPUs (AMD EPYC).", "the molecule F₂ in each method, with its modes, in our DFT code (2 atoms): 129 s on 8 vCPUs (AMD EPYC).", "rough r²SCAN relaxations of a search, in our DFT code (153 atoms): 44 s on 8 vCPUs (AMD EPYC).", "r²SCAN relaxation and single point, in our DFT code (153 atoms): 11 s on one H200.", "single points in HSE06, DD-PBE0, HISS, with the search for lower states, in our DFT code (153 atoms): 33 s on one H200.", "HSE06 relaxation and single point, in our DFT code (153 atoms): 17 s on one H200.", "single points in r²SCAN, HSE06, DD-PBE0, HISS, with the search for lower states, in our DFT code (153 atoms): 92 s on one H200.", "single points in HSE06, with the search for lower states, in our DFT code (153 atoms): 29 s on one H200."]}